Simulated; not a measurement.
{"formula": "Na2TiV2Se6", "space_group": "P-1", "property": "electric field gradients and quadrupole couplings", "method": {"name": "r²SCAN", "program": "dft", "known_error": "In our tests on 74 crystals, none a known magnet or with a U, 83 quadrupole couplings lay typically 10% from the measured ones, but small ones can be far off, and in four salts with nearly degenerate d orbitals Fe's Mössbauer splittings were mostly 1.6 to 3 times too large."}, "notes": ["The gradients are for atoms at rest. Vzz is the tensor's principal value of largest size. A coupling is the size of eQVzz/h, for the isotope's tabulated quadrupole moment Q (Stone, IAEA, INDC(NDS)-0833, 2021). A site's number counts its element's sites in the structure's order.", "The gradients are those of the magnetic state, whose order, uneven filling of the orbitals or slight distortion can give a site a gradient or an asymmetry that the structure's symmetry forbids. Where it makes a site's atoms differ, the largest is given. An NQR line leaves out the hyperfine field of that order, which would split it.", "The remaining notes are on the crystal's structure and ground state.", "r²SCAN can choose the wrong magnetic order, or give one to a crystal that really has none."], "caution": "Some of these results are doubtful; see the notes after them.", "values": {"sites": {"Na1": {"Vzz_1e21_V_per_m2": -0.42, "asymmetry": 0.42, "Vzz_axis": "at 31° to its shortest bond (to Se)", "isotope": "23Na", "quadrupole_coupling_size_MHz": 1.06, "highest_NQR_line_MHz": 0.547}, "Na2": {"Vzz_1e21_V_per_m2": -0.43, "asymmetry": 0.39, "Vzz_axis": "at 29° to its shortest bond (to Se)", "isotope": "23Na", "quadrupole_coupling_size_MHz": 1.07, "highest_NQR_line_MHz": 0.55}, "Ti": {"Vzz_1e21_V_per_m2": 2.82, "asymmetry": 0.38, "isotope": "49Ti", "quadrupole_coupling_size_MHz": 16.8, "highest_NQR_line_MHz": 3.55}, "V1": {"Vzz_1e21_V_per_m2": 3.29, "asymmetry": 0.85, "isotope": "51V", "quadrupole_coupling_size_MHz": 4.13, "highest_NQR_line_MHz": 0.817}, "V2": {"Vzz_1e21_V_per_m2": -3.57, "asymmetry": 0.76, "isotope": "51V", "quadrupole_coupling_size_MHz": 4.49, "highest_NQR_line_MHz": 0.903}, "Se1": {"Vzz_1e21_V_per_m2": -5.84, "asymmetry": 0.6}, "Se2": {"Vzz_1e21_V_per_m2": -4.46, "asymmetry": 0.92}, "Se3": {"Vzz_1e21_V_per_m2": 4.73, "asymmetry": 0.81}, "Se4": {"Vzz_1e21_V_per_m2": 4.66, "asymmetry": 0.83}, "Se5": {"Vzz_1e21_V_per_m2": -4.22, "asymmetry": 0.85}, "Se6": {"Vzz_1e21_V_per_m2": -5.39, "asymmetry": 0.36}}}, "structure": {"cell": {"a": 6.332, "b": 7.389, "c": 10.904, "alpha": 105.26, "beta": 90.81, "gamma": 97.07}, "sites": [["Na", "2i", 0.0115, 0.4972, 0.3372], ["Na", "2i", 0.4867, 0.5015, 0.1616], ["Ti", "2i", 0.2531, 0.0002, 0.252], ["V", "2i", 0.2429, 0.0018, 0.9011], ["V", "2i", 0.2551, 0.9993, 0.5988], ["Se", "2i", 0.1138, 0.2196, 0.7889], ["Se", "2i", 0.1151, 0.2035, 0.1162], ["Se", "2i", 0.1179, 0.2015, 0.4546], ["Se", "2i", 0.3822, 0.8005, 0.0457], ["Se", "2i", 0.3838, 0.7947, 0.3836], ["Se", "2i", 0.3864, 0.7804, 0.7106]], "relaxed_in": "r²SCAN", "starting_structure": "a calculated one, made by putting other elements into a structure from the Materials Project or the Crystallography Open Database and relaxing it with the learned potential PET-OMat"}, "ground_state": {"method": "r²SCAN", "program": "dft", "energy_above_hull_meV_per_atom": 0, "magnetic_order": "ferromagnetic", "kind_of_order_is_decided_in_this_method": false}, "notes_on_the_results": {"notes": ["Where the asymmetry is near 1, Vzz's sign and axis say little.", "The remaining notes are on the crystal's structure and ground state.", "The crystal's relaxation began in space group C2/m with 11 atoms in the primitive cell, and didn't keep that symmetry.", "The magnetic order is undecided, since an order that lay near or below parallel spins in rougher runs has no final run on this structure.", "Calculated moments can open a gap as narrow as this crystal's in one that is really a metal, as r²SCAN's do in TaSe₂, though a real gap may also be wider."]}, "run_times": {"this_property": ["r²SCAN single point with electric field gradients (44 atoms, 128 k-points, spin-polarised): 15 min on 32 vCPUs (Intel Xeon)."]}}